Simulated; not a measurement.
{"material": "amorphous SiO₂/largely crystalline HfO₂ with an oxide layer of 75% Ta and 25% Ce", "family": "dipole layers between amorphous silica and largely crystalline hafnia", "design": {"dopant": "Ce", "codopant": "Ta", "share": 75}, "added_cations_1e14_per_cm2": {"Ce": 1.81, "Ta": 5.44}, "method": "Learned potentials made this structure. NEP89 quenched the two films, and PET-MAD relaxed them, and then, with every mass set to 25 u, melted the middle of the stack at 5000 K, held it at 3200 K for 4.5 ps, cooled it to 1400 K in 9 ps and then to 100 K, and relaxed it. r²SCAN at 500 eV (PAW, Γ point, dipole correction) then relaxed it for up to 12 steps, towards 0.12 eV/Å. Atoms tagged 0 stayed where the potentials put them, and those tagged 2 moved as one body. The undoped stacks' and crystalline oxides' values were calculated beforehand in the DFT code, with the same PAW files. A threshold shift is the vacuum step of a blank, which is the same stack with a layer of HfO₂, less this stack's.", "check_against_measurements": "This method missed its check: for six elements, differences between mean shifts were 0.32 V off, where 0.25 was allowed and predicting no change gives 0.44. That supports a large change's direction, and not its size. The other quantities are unchecked. No measured shift was compared for Ce.", "limits": "There is no silicon channel, gate metal or fixed charge, and the layer was put at the interface by hand. The potentials have no explicit long-range electrostatics. PET-MAD's energies favour large dipoles more than r²SCAN's do, so it probably exaggerates differences between layers. The slab's free faces can set its gap. The melt's height is fixed by an assumed volume for each oxide, which the added thickness mostly repeats.", "note": "This is one small glass. Its step scatters from glass to glass by 0.6 to 1.2 V, depending on the layer, so only the mean of many is a prediction. A state's shares are as the DFT code divides it among the atoms, and another division would give other shares.", "zero_of_the_shifts": "The blank only adds HfO₂ to HfO₂, which should shift nothing, yet its vacuum step lies 0.26 ± 0.05 V from that of the stack with no layer, for an unknown cause. So the zero of these shifts is unsure by about that much, and those from the blank were mostly more negative than the measured ones.", "threshold_shift_of_all_cells_V": {"mean": -0.377, "standard_error": 0.063, "cells": 125, "mean_from_the_stack_with_no_layer": -0.113}, "r2SCAN": {"vacuum_step_hafnia_less_silica_eV": -1.321, "slab_gap_eV": 1.373, "highest_filled_state_shares": {"Si": 0.0, "O": 0.96, "Hf": 0.04, "Ce": 0.0, "Ta": 0.0}, "lowest_empty_state_shares": {"Si": 0.0, "O": 0.04, "Hf": 0.0, "Ce": 0.96, "Ta": 0.0}, "threshold_shift_V": 0.054, "largest_force_left_eV_per_angstrom": 0.076, "dopants": {"Ce": {"effective_coordination_number": 6.36, "oxygen_bond_angstrom": 2.331, "share_of_its_oxygens_on_Si": 0.07, "share_of_its_oxygens_on_Hf": 1.0}, "Ta": {"effective_coordination_number": 5.3, "oxygen_bond_angstrom": 1.962, "share_of_its_oxygens_on_Si": 0.24, "share_of_its_oxygens_on_Hf": 0.72}}, "Si_O_Si_bridges": 43, "oxygens_on_one_Si": 10, "O_O_bonds": 0}, "structure_from_the_learned_potentials": {"cell_angstrom": [10.5, 10.5, 30.0], "elements": "Si O Si O O O O O O Si O O Si O O O Si O O O Si O O O Si O O O O O Si O Si Si Si Si Si Si O O O O O Si Si O O O Si O O Si O Si Si O O Si O Si O O O O Si O O O O O Si O O O O Hf O O O O Hf O O Hf O Hf Hf O O O O O Hf O Hf O Hf O Hf Hf Hf O Hf O Hf O Hf O Hf O O Hf O O Hf O Hf O O O O O O Hf Hf Hf Hf O O O O Hf O O O O O O O O O Hf O O Ce O O Ta O O O O O Ta O O O Ce O O Ta O O O O O O O Ta Ta Ta", "tags": "110101100111101110000000111110101111000111001001001010011001101110010001122221121222121211112112111212122211222112112211121112211222222211112212111111111111111111111111111", "positions_angstrom": [[7.72, 4.052, 13.148], [10.151, 1.675, 11.22], [9.562, 9.841, 6.674], [0.017, 6.695, 11.33], [8.583, 8.67, 6.066], [9.815, 4.267, 10.584], [10.119, 7.632, 14.832], [3.155, 3.699, 8.229], [9.185, 4.072, 5.969], [3.976, 6.7, 11.033], [3.376, 0.017, 10.285], [0.141, 8.972, 12.524], [7.922, 7.948, 9.869], [2.905, 9.26, 7.961], [4.02, 8.031, 10.103], [5.578, 3.512, 9.94], [2.912, 9.124, 9.596], [1.441, 1.63, 7.664], [7.373, 2.01, 6.148], [2.531, 6.176, 7.679], [7.741, 3.559, 6.6], [5.068, 5.57, 7.958], [2.299, 7.861, 5.738], [6.284, 1.317, 8.42], [0.209, 9.025, 14.152], [1.494, 2.924, 9.974], [9.373, 8.69, 10.081], [3.865, 4.053, 12.065], [8.238, 0.131, 12.114], [8.574, 0.166, 7.69], [6.868, 9.766, 12.185], [7.752, 3.458, 8.256], [4.057, 0.184, 11.765], [6.788, 2.621, 9.292], [5.283, 4.32, 11.338], [8.617, 1.618, 11.719], [7.122, 0.737, 7.163], [2.515, 6.272, 6.061], [0.587, 4.054, 7.684], [3.542, 1.563, 12.396], [6.341, 3.799, 12.412], [3.23, 5.607, 10.052], [2.121, 0.061, 5.76], [1.067, 1.28, 6.096], [9.268, 5.679, 11.156], [4.037, 5.784, 5.584], [10.129, 0.573, 5.761], [1.472, 8.669, 10.207], [3.575, 5.255, 8.513], [0.416, 9.106, 7.185], [5.423, 5.941, 11.185], [7.108, 8.424, 6.764], [8.546, 5.326, 12.571], [5.492, 5.781, 6.398], [1.964, 9.177, 6.635], [6.99, 8.561, 11.066], [5.676, 0.235, 11.657], [1.657, 3.068, 8.401], [7.347, 8.009, 8.324], [0.345, 3.12, 11.054], [8.196, 6.359, 10.15], [6.373, 9.893, 6.605], [3.712, 9.445, 12.722], [4.04, 5.122, 17.074], [0.142, 8.302, 11.041], [0.985, 2.749, 5.386], [1.237, 5.369, 5.513], [7.69, 2.144, 10.522], [6.233, 7.219, 6.132], [6.572, 4.59, 6.072], [0.334, 4.105, 6.084], [6.698, 9.397, 13.756], [8.948, 9.052, 19.762], [2.373, 8.174, 22.793], [0.61, 3.24, 24.608], [4.122, 7.06, 23.08], [5.868, 5.654, 22.594], [0.598, 1.595, 20.924], [5.215, 7.404, 14.822], [7.626, 0.433, 24.545], [5.68, 0.416, 20.443], [4.118, 3.244, 24.606], [0.616, 0.431, 24.551], [4.116, 1.809, 23.082], [9.935, 8.674, 17.399], [0.622, 7.057, 23.086], [9.221, 5.588, 20.423], [7.614, 3.243, 24.604], [7.617, 7.622, 16.392], [0.782, 6.564, 17.468], [0.899, 9.709, 19.921], [1.964, 3.881, 17.747], [9.364, 4.393, 24.181], [2.032, 1.658, 14.431], [4.033, 3.184, 18.1], [2.36, 0.397, 22.596], [9.523, 0.254, 20.479], [0.104, 5.07, 15.556], [0.632, 2.911, 18.985], [2.364, 4.392, 24.182], [4.385, 8.039, 19.168], [5.866, 2.925, 22.786], [7.568, 8.305, 18.475], [4.114, 5.684, 24.548], [0.612, 1.807, 23.079], [4.128, 8.492, 24.608], [6.171, 9.081, 15.678], [4.749, 4.234, 19.79], [5.867, 4.394, 24.176], [7.622, 8.493, 24.606], [5.872, 8.177, 22.785], [9.117, 3.768, 15.889], [9.654, 1.226, 18.716], [9.365, 5.653, 22.601], [2.098, 5.294, 16.245], [8.301, 5.402, 16.682], [9.375, 9.645, 24.177], [9.375, 8.175, 22.793], [7.557, 6.717, 21.028], [3.878, 9.805, 19.954], [7.544, 4.319, 20.096], [0.627, 8.49, 24.614], [2.579, 6.953, 15.251], [9.534, 0.162, 16.707], [2.415, 0.574, 20.489], [7.617, 1.809, 23.075], [5.875, 9.642, 24.176], [4.507, 6.875, 20.841], [7.646, 1.231, 20.72], [5.869, 0.4, 22.594], [7.613, 5.685, 24.553], [7.622, 7.06, 23.081], [4.118, 0.433, 24.55], [2.363, 2.921, 22.796], [9.37, 0.4, 22.59], [2.358, 5.649, 22.598], [0.307, 7.022, 20.72], [2.397, 7.828, 18.871], [4.131, 1.552, 21.091], [6.161, 6.506, 18.812], [0.616, 5.682, 24.558], [2.373, 9.642, 24.182], [6.232, 9.101, 19.765], [9.364, 2.927, 22.788], [7.547, 2.552, 18.531], [7.532, 10.003, 17.161], [1.123, 0.446, 16.852], [2.624, 0.522, 15.741], [7.483, 4.247, 14.718], [0.136, 4.215, 20.296], [2.838, 4.17, 14.711], [1.781, 9.292, 14.578], [8.58, 2.672, 12.982], [3.523, 8.086, 14.116], [4.155, 9.736, 15.369], [3.72, 1.72, 16.652], [2.526, 1.985, 19.128], [6.022, 5.73, 16.454], [8.59, 1.878, 16.266], [3.366, 6.937, 12.522], [9.64, 6.815, 16.485], [9.559, 3.625, 17.878], [1.041, 3.544, 12.461], [5.318, 8.319, 17.398], [9.812, 10.192, 14.812], [6.124, 3.7, 17.378], [9.124, 6.752, 18.702], [5.593, 1.653, 18.87], [5.925, 5.507, 20.466], [0.526, 7.958, 19.086], [2.695, 3.09, 13.21]]}, "structure_after_r2SCAN": {"cell_angstrom": [10.5, 10.5, 30.0], "elements": "Si O Si O O O O O O Si O O Si O O O Si O O O Si O O O Si O O O O O Si O Si Si Si Si Si Si O O O O O Si Si O O O Si O O Si O Si Si O O Si O Si O O O O Si O O O O O Si O O O O Hf O O O O Hf O O Hf O Hf Hf O O O O O Hf O Hf O Hf O Hf Hf Hf O Hf O Hf O Hf O Hf O O Hf O O Hf O Hf O O O O O O Hf Hf Hf Hf O O O O Hf O O O O O O O O O Hf O O Ce O O Ta O O O O O Ta O O O Ce O O Ta O O O O O O O Ta Ta Ta", "tags": "110101100111101110000000111110101111000111001001001010011001101110010001122221121222121211112112111212122211222112112211121112211222222211112212111111111111111111111111111", "positions_angstrom": [[7.711, 3.93, 13.024], [10.18, 1.548, 11.128], [9.562, 9.841, 6.674], [0.051, 6.53, 11.233], [8.583, 8.67, 6.066], [9.827, 4.115, 10.516], [10.239, 7.343, 14.634], [3.155, 3.699, 8.229], [9.185, 4.072, 5.969], [4.027, 6.66, 10.975], [3.36, -0.062, 10.322], [0.225, 8.806, 12.401], [7.989, 7.825, 9.808], [2.905, 9.26, 7.961], [4.122, 7.992, 10.049], [5.58, 3.474, 9.887], [2.964, 9.055, 9.575], [1.441, 1.63, 7.664], [7.373, 2.01, 6.148], [2.531, 6.176, 7.679], [7.741, 3.559, 6.6], [5.068, 5.57, 7.958], [2.299, 7.861, 5.738], [6.284, 1.317, 8.42], [0.295, 8.769, 14.016], [1.548, 2.866, 9.971], [9.45, 8.548, 9.983], [3.813, 3.948, 11.923], [8.306, 0.012, 12.03], [8.574, 0.166, 7.69], [6.957, 9.618, 12.104], [7.752, 3.458, 8.256], [4.171, 0.05, 11.739], [6.805, 2.601, 9.276], [5.26, 4.243, 11.284], [8.655, 1.504, 11.64], [7.122, 0.737, 7.163], [2.515, 6.272, 6.061], [0.587, 4.054, 7.684], [3.799, 1.449, 12.431], [6.296, 3.684, 12.367], [3.217, 5.603, 10.036], [2.121, 0.061, 5.76], [1.067, 1.28, 6.096], [9.288, 5.542, 11.04], [4.037, 5.784, 5.584], [10.129, 0.573, 5.761], [1.554, 8.483, 10.133], [3.575, 5.255, 8.513], [0.416, 9.106, 7.185], [5.443, 5.86, 11.153], [7.108, 8.424, 6.764], [8.514, 5.207, 12.434], [5.492, 5.781, 6.398], [1.964, 9.177, 6.635], [7.104, 8.368, 11.061], [5.774, 0.051, 11.507], [1.657, 3.068, 8.401], [7.347, 8.009, 8.324], [0.368, 2.999, 11.023], [8.249, 6.224, 10.006], [6.373, 9.893, 6.605], [3.849, 9.322, 12.708], [4.18, 4.876, 16.929], [0.209, 8.128, 10.932], [0.985, 2.749, 5.386], [1.237, 5.369, 5.513], [7.702, 2.096, 10.5], [6.233, 7.219, 6.132], [6.572, 4.59, 6.072], [0.334, 4.105, 6.084], [6.779, 9.258, 13.667], [9.102, 8.708, 19.548], [2.54, 7.788, 22.529], [0.777, 2.854, 24.344], [4.289, 6.674, 22.816], [6.035, 5.267, 22.33], [0.756, 1.25, 20.654], [5.35, 7.181, 14.639], [7.794, 0.047, 24.281], [5.834, 0.06, 20.179], [4.285, 2.858, 24.343], [0.784, 0.045, 24.287], [4.283, 1.423, 22.818], [10.098, 8.375, 17.173], [0.789, 6.671, 22.823], [9.412, 5.247, 20.183], [7.781, 2.857, 24.34], [7.768, 7.31, 16.196], [0.894, 6.24, 17.284], [1.036, 9.402, 19.648], [2.123, 3.589, 17.554], [9.532, 4.007, 23.918], [2.018, 1.418, 14.253], [4.169, 2.875, 17.863], [2.528, 0.01, 22.333], [9.666, -0.077, 20.233], [0.214, 4.787, 15.358], [0.785, 2.552, 18.722], [2.531, 4.006, 23.918], [4.506, 7.677, 18.949], [6.033, 2.538, 22.523], [7.702, 7.93, 18.315], [4.282, 5.298, 24.284], [0.779, 1.42, 22.816], [4.296, 8.106, 24.344], [6.282, 8.842, 15.565], [4.983, 3.837, 19.561], [6.034, 4.008, 23.912], [7.789, 8.107, 24.342], [6.04, 7.79, 22.521], [9.218, 3.468, 15.639], [9.732, 0.918, 18.487], [9.532, 5.267, 22.337], [2.222, 5.041, 16.114], [8.435, 5.06, 16.549], [9.542, 9.259, 23.914], [9.543, 7.788, 22.529], [7.726, 6.376, 20.755], [4.024, 9.478, 19.649], [7.745, 3.972, 19.862], [0.794, 8.103, 24.35], [2.734, 6.721, 15.19], [9.605, -0.126, 16.554], [2.579, 0.236, 20.226], [7.785, 1.423, 22.812], [6.042, 9.256, 23.913], [4.653, 6.485, 20.587], [7.786, 0.892, 20.463], [6.037, 0.014, 22.33], [7.78, 5.299, 24.29], [7.789, 6.674, 22.817], [4.286, 0.047, 24.286], [2.53, 2.535, 22.532], [9.538, 0.013, 22.326], [2.526, 5.262, 22.334], [0.471, 6.679, 20.474], [2.538, 7.504, 18.631], [4.3, 1.19, 20.828], [6.34, 6.127, 18.571], [0.783, 5.296, 24.295], [2.541, 9.256, 23.918], [6.357, 8.715, 19.575], [9.531, 2.541, 22.524], [7.658, 2.269, 18.3], [7.646, 9.681, 17.025], [1.213, 0.268, 16.698], [2.677, 0.293, 15.546], [7.503, 4.099, 14.598], [0.288, 3.859, 20.022], [2.994, 3.905, 14.613], [1.86, 9.049, 14.475], [8.613, 2.565, 12.909], [3.629, 7.896, 14.054], [4.251, 9.485, 15.318], [3.827, 1.501, 16.376], [2.704, 1.663, 18.881], [6.156, 5.457, 16.237], [8.642, 1.588, 16.052], [3.372, 6.843, 12.443], [9.752, 6.498, 16.279], [9.758, 3.268, 17.579], [1.042, 3.38, 12.447], [5.459, 7.922, 17.196], [9.88, 9.914, 14.67], [6.24, 3.373, 17.108], [9.273, 6.435, 18.47], [5.758, 1.28, 18.583], [6.106, 5.15, 20.235], [0.662, 7.646, 18.852], [2.745, 2.9, 13.1]]}, "run_times": ["melt and quench of 2 cells with the learned potential PET-MAD, 64 runs (171 atoms): 2,213 to 5,624 s each on 4 vCPUs (AMD EPYC, Intel Xeon).", "r²SCAN relaxation, 128 runs (171 atoms): 453 to 12,162 s each on 16 vCPUs (AMD EPYC, Intel Xeon).", "HSE06 single point, 4 runs (171 atoms): 829 to 1,451 s each on 16 vCPUs (Intel Xeon)."]}